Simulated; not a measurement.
{"formula": "ScMn7Fe5", "space_group": "Cm", "property": "relaxed structure and formation energy", "method": {"name": "r²SCAN", "program": "dft", "known_error": "On magnetic metals in our tests, it missed measured formation enthalpies by 0.08 eV per atom and volumes by 2% on average. Its competing phases and elements may have used any of our builds. Put on one zero, their energies agreed within 0.13 meV per atom in nine of ten, but about one magnetic run in fifty ended in another state."}, "notes": ["A learned potential took the relaxation's first steps, and DFT finished it. No distortion of lower symmetry was looked for, except any that an order of spins or orbitals brings, so the crystal may be unstable against one.", "The hull is built from a list of measured and predicted phases of these elements, in the same method. Most of those were relaxed by a learned potential and then loosely by DFT, which in a few left the potential's cell as it was.", "In our tests the cohesive energies of 22 transition metals missed by 0.4 eV per atom on average, and a compound carries its elements' errors in proportion.", "The states at the Fermi level are averaged over about 0.1 eV.", "A label such as Mn1 counts that element's sites, in the structure's order.", "Our list of phases has no other structure of this formula, so none was compared.", "r²SCAN puts the magnetic metals Cr, Fe and Co too low in energy beside many of their compounds, so one that has been made can seem unstable, most of all where that element is among its competing phases. In our tests, the formation energies of CoSb, Co₂P, Zr₂Co, HfCo₂, FeGe, FeSi and Cr₃Si lay about 0.1 to 0.2 eV per atom above measured ones, but those of Pt's alloys with Cr or Fe (CrPt₃, FePt, FePt₃ and Fe₃Pt) lay about as far below.", "A non-collinear magnetic order, of which none was calculated, may be lower.", "r²SCAN can give a metal moments that are too large, or that the real one lacks, and can choose the wrong order.", "r²SCAN's large moments on Mn made several metals' volumes over 5% too large in our tests."], "values": {"formation_energy_eV_per_atom": 0.03, "energy_above_hull_meV_per_atom": 69, "cohesive_energy_eV_per_atom": 3.81, "band_gap_eV": 0.0, "states_at_fermi_level_per_eV_per_atom": 0.59, "unenhanced_sommerfeld_coefficient_mJ_per_K2_per_mol_of_atoms": 1.4, "density_g_per_cm3": 6.55, "volume_Å3_per_atom": 13.83, "magnetic_order": "ferrimagnetic", "kind_of_order_is_decided_in_this_method": true, "net_moment_μB_per_formula_unit": 14.06, "dimensions_of_bonding": 3, "is_polar": true, "nearest_neighbours_Å": {"Fe–Fe": 2.37, "Mn–Mn": 2.43, "Mn–Fe": 2.47, "Sc–Mn": 2.87}, "neighbours": {"Sc": "10 Mn at 2.87 to 3.40 Å and 8 Fe at 2.99 to 3.34 Å", "Mn1": "8 Mn at 2.48 to 2.94 Å, 5 Fe (1 at 2.64, 2 at 2.66 and 2 at 2.67 Å) and 1 Sc at 2.96 Å", "Mn2": "8 Mn at 2.48 to 3.03 Å, 5 Fe (2 at 2.62, 2 at 2.68 and 1 at 2.73 Å) and 1 Sc at 3.08 Å", "Mn3": "9 Mn at 2.43 to 3.03 Å, 4 Fe (2 at 2.62 and 2 at 2.65 Å) and 1 Sc at 3.40 Å", "Mn4 and Mn5": "5 Fe at 2.53 to 2.62 Å, 5 Mn at 2.55 to 2.88 Å and 2 Sc at 2.87 to 3.02 Å", "Mn6": "7 Mn (1 at 2.43 and 6 at 2.81 to 2.99 Å), 6 Fe (2 at 2.62, 2 at 2.63 and 2 at 2.69 Å) and 1 Sc at 2.97 Å", "Mn7": "4 Fe at 2.47 Å, 6 Mn at 2.55 to 2.82 Å and 2 Sc at 3.23 Å [distorted icosahedron]", "Fe1": "4 Fe (2 at 2.42 and 2 at 2.46 Å), 6 Mn at 2.58 to 2.73 Å and 2 Sc at 2.99 Å [distorted icosahedron]", "Fe2": "3 Fe (1 at 2.38, 1 at 2.42 and 1 at 2.43 Å), 7 Mn at 2.47 to 2.68 Å and 2 Sc at 3.23 and 3.34 Å [icosahedron]", "Fe3": "3 Fe (1 at 2.37, 1 at 2.44 and 1 at 2.46 Å), 7 Mn at 2.47 to 2.67 Å and 1 Sc at 3.02 Å"}, "lowest_mixture_of_other_formulas": [{"formula": "Mn", "share_of_atoms": 0.538}, {"formula": "Sc6Fe23", "space_group": "Fm-3m", "share_of_atoms": 0.372, "formation_energy_eV_per_atom": -0.105, "structure_is_by_analogy": true}, {"formula": "Fe", "share_of_atoms": 0.09}], "energy_above_that_mixture_meV_per_atom": 69}, "structure": {"cell": {"a": 12.186, "b": 4.81, "c": 8.505, "beta": 133.85}, "sites": [["Sc", "2a", 0, 0, 0], ["Mn", "2a", 0.0279, 0, 0.6812], ["Mn", "2a", 0.0299, 0, 0.391], ["Mn", "2a", 0.3862, 0, 0.405], ["Mn", "2a", 0.5245, 0, 0.2378], ["Mn", "2a", 0.5265, 0, 0.8452], ["Mn", "2a", 0.6628, 0, 0.6815], ["Mn", "2a", 0.745, 0, 0.2612], ["Fe", "2a", 0.2994, 0, 0.8189], ["Fe", "4b", 0.2744, 0.2471, 0.0401], ["Fe", "4b", 0.2783, 0.2538, 0.5472]], "relaxed_in": "r²SCAN", "before_relaxation": {"source": "a calculated one from the Alexandria database", "space_group": "Imm2", "cell": {"a": 4.641, "b": 8.164, "c": 8.239}, "sites": [["Sc", "2a", 0, 0, 0], ["Mn", "2a", 0, 0, 0.3618], ["Mn", "2a", 0, 0, 0.6361], ["Mn", "2b", 0, 0.5, 0.271], ["Mn", "4d", 0, 0.2851, 0.4982], ["Mn", "4d", 0, 0.3585, 0.9975], ["Fe", "2b", 0, 0.5, 0.7243], ["Fe", "8e", 0.25, 0.2499, 0.2483]]}}, "notes_on_the_results": {"notes": ["The crystal's relaxation began in space group Imm2 with 13 atoms in the primitive cell, and didn't keep that symmetry.", "The formation energy is relative to hcp Sc (ferromagnetic in r²SCAN, unlike the real metal; the moments lower that metal by about 40 meV per Sc atom), antiferromagnetic δ-Mn (lower in r²SCAN than its usual form) and ferromagnetic bcc Fe."]}, "run_times": {"relaxation_and_ground_state": ["The learned potential PET-OMat, first guess at the structure, which DFT may not use (13 atoms): 10 s on 4 vCPUs (Intel Xeon).", "r²SCAN single point (13 atoms, 75 k-points, spin-polarised): 9.4 min on 4 vCPUs (Intel Xeon).", "r²SCAN single point, 2 runs (13 atoms, 256 k-points, spin-polarised, light settings): 37 s to 7.1 min each on 16 vCPUs (AMD EPYC).", "r²SCAN relaxation, 6 runs (13 atoms, 256 k-points, spin-polarised): from 18 s (2 steps) to 64 s (7 steps) on 16 vCPUs, summing to 4.7 min.", "r²SCAN single point, 70 runs (spin-polarised): from 10 s (13 atoms, 256 k-points, light settings) to 87 s (26 atoms, 128 k-points, light settings) on 16 vCPUs, summing to 29 min.", "r²SCAN single point with band energies (13 atoms, 500 k-points, bands at 362 k-points, spin-polarised): 85 s on 16 vCPUs (AMD EPYC).", "Together these used 12 vCPU-hours."]}}